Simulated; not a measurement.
{"layers_of": "CH3O", "formula": "CH3O", "series": "Only the coverage changes.", "face": "β-Mo₂N(001)", "about": "Part of a network of reactions for the thermal atomic layer deposition of Mo2N on itself. The slab was cut from the crystal at rev-vdW-DF2's lattice (a = 4.244, c = 7.987 Å), and is 10.3 Å thick, with its lowest 67% of atoms held and Mo and N outermost. In rev-vdW-DF2 it had the lowest surface energy of 12 endings with the film's own formula, of 8 low-index faces that aren't polar, each in its smallest cell. In rev-vdW-DF2's tests of this slab with Cl, CO and an adatom, a finer k-mesh than the energies' moved an energy of adsorption by up to 0.03 eV (1.3%), a wider cell (where the site was the same) by 0.01 eV (0.4%), and more held layers by 0.01 eV (0.6%), where the percentages are of those energies' mean size. In rev-vdW-DF2 3.5% of the bulk crystal's phonon modes are imaginary, down to 125i cm⁻¹, so it may distort, though this slab didn't. By that functional's static energies this ending would take up more N wherever the film is stable, so a lone fragment here binds to a face that would probably be partly covered. Vibrations are taken on a rigid slab, so by the reduced mass the stretch of a bond to one of its N, other than H's, can be a quarter or more too low. The film is taken to be this form of the crystal, though it may grow in another, or be amorphous.", "method": "Plane-wave PAW DFT in our DFT code. rev-vdW-DF2 made the structures and vibrations, from starts that learned potentials proposed, and r²SCAN+rVV10, optB88-vdW and RPBE are single points on those structures. optB88-vdW is close kin to rev-vdW-DF2, so their agreement shows little. RPBE has no dispersion, so it binds large fragments too weakly, to the slab and to each other. A star marks what is adsorbed. Energies are electronic, with no zero-point energy unless they say so. PET-MAD ran with D3 dispersion. The slab is Mo72N36, with its lowest 72 atoms held, in a cell of 1.08 nm² by 27.5 Å, with a dipole correction. Its k-mesh is 2×2 shifted for structures and 3×3 shifted for energies, which are extrapolated from a Gaussian smearing of 0.2 eV. Each energy had a search for lower electronic states. rev-vdW-DF2's also tested for a magnet, and the other methods have spin only where it found one. Each layer is the lowest that was found with every copy whole and touching the slab, and with no atom of the slab over about 1.8 Å from its site. It has to repeat with the cell, so an order that doesn't fit is missed. Copies may not come within bonding distance, of about 1.25 single bonds, except by metal, Si or B atoms, or as bare P. Nothing here tests a layer against breaking up, or against a compound of the film.", "known_errors": ["Against 9 binding energies of H, O and small molecules on Ru, Rh and Ir, derived from measurements, the mean absolute error was 0.33 eV (29% of the mean size) in rev-vdW-DF2, 0.49 (43%) in r²SCAN+rVV10, 0.33 (29%) in optB88-vdW and 0.29 (25%) in RPBE. In rev-vdW-DF2, all of them were too strong. RPBE's error is mostly that of NH₃ and two alkanes, which it binds too weakly or not at all. In rev-vdW-DF2, 7 differences between them of over 0.2 eV (0.61 on average) were 25% off, and 100% had the right sign. So rev-vdW-DF2 missed our pass mark (0.2 eV and 25%, with differences under 50% off and 85% right in sign). Trends between faces are barely tested. No measured case had a halogen, a precursor or a large ligand, or was on Mo or a compound.", "Against the 7 densest layers seen in vacuum on Ru and Rh, the mean absolute error was 0.10 of a layer (17% of the mean size) in rev-vdW-DF2, 0.14 (23%) in r²SCAN+rVV10, 0.10 (17%) in optB88-vdW and 0.08 (14%) in RPBE. Ours end where one more molecule binds by under 30 kT, partly at assumed temperatures, and Cl's and Br's were 56% and 31% too dense in rev-vdW-DF2, though slow sticking may limit the measured ones. Against 2 measured falls of binding with coverage on Ru, the mean absolute error was 0.18 eV (41% of the mean size) in rev-vdW-DF2, 0.15 (34%) in r²SCAN+rVV10, 0.18 (40%) in optB88-vdW and 0.07 (16%) in RPBE. So rev-vdW-DF2 met our pass mark (20% in the layers, and 0.2 eV and 50% in the falls). No measured case was of a large ligand, or on Mo or a compound.", "For 42 random fragments and faces, a search twice as long from another seed differed by 0.010 eV a copy on average over 216 counts (4% of their mean change with coverage), and 0.24 at worst, where no atom of the slab had moved by over 0.8 Å. Where one had, it was 0.037 eV a copy on average over 69 counts (11% of their mean change with coverage), and 0.23 at worst.", "In 54 random cases with no spin in the narrower cells, VASP's r²SCAN+rVV10 gave the changes in a copy's mean energy with coverage within 0.011 eV of this program's on average (2.4% of their mean size), and 0.05 eV at worst."], "search": "At each count the learned potential PET-MAD began 48 to 96 relaxations, of ordered and random arrangements and of changes to the lowest. Another learned potential also ranked the lowest, with short anneals. DFT relaxed up to 5 of each count, and a lower one may exist.", "reaction": "CH4(g) + H2O(g) → CH3O* + 1.5 H2(g)", "how_to_read": "A further copy's energy is the mean for those added since the row before. Structures have z from the clean slab's highest atom, and leave out H. Distances between copies leave out H. Only the last listed copy vibrates, with everything else still, and it needn't be a typical one.", "clean_face_in_rev-vdW-DF2": {"sides_Å": [[12.0, 0.0], [-3.0, 9.0]], "repeats_of_its_smallest_cell": 6, "work_function_eV": 4.15, "highest_atoms_Å": "Mo 4.51 4.50 -2.17; Mo 7.51 1.50 -2.17; Mo -1.49 4.50 -2.17; Mo 1.51 1.50 -2.17; Mo 1.51 7.50 -2.16; Mo 7.51 7.50 -2.17; N 6.01 6.00 -2.27; N 9.01 3.00 -2.27; N 0.01 6.00 -2.27; N 3.01 3.00 -2.27; N 6.01 0.00 -2.26; N 0.01 0.00 -2.27; Mo 7.51 4.50 -2.06; Mo 10.51 1.50 -2.06; Mo 1.51 4.50 -2.06; Mo 4.51 1.50 -2.06; Mo 4.51 7.50 -2.06; Mo -1.49 7.50 -2.06; Mo 6.01 3.00 -0.35; Mo 9.01 0.00 -0.34; Mo 0.01 3.00 -0.35; Mo 3.01 0.00 -0.35; Mo 3.01 6.00 -0.34; Mo 9.01 6.00 -0.34; N 4.51 4.50 0.00; N 7.51 1.50 0.00; N -1.49 4.50 0.00; N 1.51 1.50 0.00; N 1.51 7.50 0.00; N 7.51 7.50 0.00; Mo 6.01 6.00 -0.27; Mo 9.01 3.00 -0.27; Mo 0.01 6.00 -0.27; Mo 3.01 3.00 -0.27; Mo 6.01 0.00 -0.27; Mo 0.01 0.00 -0.27"}, "layers": [{"copies": 1, "per_nm²": 0.9, "each_further_copy_eV": {"rev-vdW-DF2": -0.05, "r²SCAN+rVV10": -0.09, "optB88-vdW": -0.16, "RPBE": 0.67, "range": "0.83 eV, 342% of their mean size (0.11 eV without RPBE)", "signs": "differ, but only by RPBE's"}, "in_rev-vdW-DF2": {"copies_by_their_bonds": {"O to 1 Mo": 1}, "bonds_to_the_slab_Å": {"O–Mo": "1.95"}, "mean_bader_charge_e": -0.55, "work_function_eV": 4.07, "largest_move_of_a_slab_atom_Å": 0.12, "the_last_copy's_wavenumbers_cm-1": "62 118 160 195 265 461 1030 1098 1131 1368 1402 1421 2590 2901 2953", "structure_Å": "C 0.07 1.37 2.52; O -0.24 0.24 1.77"}}, {"copies": 3, "per_nm²": 2.8, "each_further_copy_eV": {"rev-vdW-DF2": -0.02, "r²SCAN+rVV10": -0.03, "optB88-vdW": -0.14, "RPBE": 0.9, "range": "1.04 eV, 382% of their mean size (0.12 eV without RPBE)", "signs": "differ, but only by RPBE's"}, "mean_of_all_copies_eV": {"rev-vdW-DF2": -0.03, "r²SCAN+rVV10": -0.05, "optB88-vdW": -0.15, "RPBE": 0.82}, "in_rev-vdW-DF2": {"copies_by_their_bonds": {"O to 2 Mo": 3}, "bonds_to_the_slab_Å": {"O–Mo": "2.11 to 2.24"}, "to_the_nearest_other_copy_Å": "3.77", "mean_bader_charge_e": -0.61, "work_function_eV": 3.61, "largest_move_of_a_slab_atom_Å": 0.23, "the_last_copy's_wavenumbers_cm-1": "90 109 137 235 291 338 1020 1105 1137 1401 1414 1421 2761 2917 2963", "structure_Å": "C 7.57 4.59 2.30; O 6.48 4.54 1.40; C 1.47 4.39 2.36; O 0.45 4.44 1.39; C 4.37 7.50 2.38; O 3.37 7.50 1.38"}}, {"copies": 5, "per_nm²": 4.6, "each_further_copy_eV": {"rev-vdW-DF2": -0.08, "r²SCAN+rVV10": -0.09, "optB88-vdW": -0.21, "RPBE": 0.78, "range": "0.99 eV, 341% of their mean size (0.13 eV without RPBE)", "signs": "differ, but only by RPBE's"}, "mean_of_all_copies_eV": {"rev-vdW-DF2": -0.05, "r²SCAN+rVV10": -0.06, "optB88-vdW": -0.17, "RPBE": 0.8}, "in_rev-vdW-DF2": {"copies_by_their_bonds": {"O to 2 Mo": 5}, "bonds_to_the_slab_Å": {"O–Mo": "2.12 to 2.26"}, "to_the_nearest_other_copy_Å": "3.71 to 3.72", "mean_bader_charge_e": -0.62, "work_function_eV": 3.37, "largest_move_of_a_slab_atom_Å": 0.24, "the_last_copy's_wavenumbers_cm-1": "98 128 138 225 304 328 1026 1108 1140 1404 1418 1423 2806 2916 2959", "structure_Å": "C 7.42 4.48 2.42; O 6.45 4.48 1.39; C 10.39 1.44 2.44; O 9.43 1.45 1.40; C 1.45 4.44 2.38; O 0.44 4.46 1.40; C -1.53 7.58 2.37; O -2.56 7.54 1.39; C 4.38 7.40 2.39; O 3.39 7.45 1.38"}}, {"copies": 6, "per_nm²": 5.6, "each_further_copy_eV": {"rev-vdW-DF2": -0.07, "r²SCAN+rVV10": -0.08, "optB88-vdW": -0.22, "RPBE": 0.81, "range": "1.03 eV, 349% of their mean size (0.15 eV without RPBE)", "signs": "differ, but only by RPBE's"}, "mean_of_all_copies_eV": {"rev-vdW-DF2": -0.05, "r²SCAN+rVV10": -0.07, "optB88-vdW": -0.18, "RPBE": 0.8}, "in_rev-vdW-DF2": {"copies_by_their_bonds": {"O to 2 Mo": 6}, "bonds_to_the_slab_Å": {"O–Mo": "2.13 to 2.23"}, "to_the_nearest_other_copy_Å": "3.75 to 3.76", "mean_bader_charge_e": -0.62, "work_function_eV": 3.27, "largest_move_of_a_slab_atom_Å": 0.22, "the_last_copy's_wavenumbers_cm-1": "91 115 127 224 286 339 1023 1107 1138 1405 1417 1423 2822 2914 2953", "structure_Å": "C 4.40 7.47 2.42; O 3.43 7.48 1.39; C 10.41 1.47 2.42; O 9.43 1.47 1.39; C 7.41 4.46 2.42; O 6.43 4.47 1.39; C 1.41 4.47 2.42; O 0.43 4.47 1.39; C 4.41 1.47 2.42; O 3.43 1.47 1.39; C -1.59 7.47 2.42; O -2.57 7.48 1.39"}}, {"copies": 8, "per_nm²": 7.4, "each_further_copy_eV": {"rev-vdW-DF2": -0.02, "r²SCAN+rVV10": -0.12, "optB88-vdW": -0.16, "RPBE": 1.09, "range": "1.25 eV, 360% of their mean size (0.14 eV without RPBE)", "signs": "differ, but only by RPBE's"}, "mean_of_all_copies_eV": {"rev-vdW-DF2": -0.05, "r²SCAN+rVV10": -0.08, "optB88-vdW": -0.18, "RPBE": 0.88}, "in_rev-vdW-DF2": {"copies_by_their_bonds": {"O to 2 Mo": 6, "O to 1 Mo": 2}, "bonds_to_the_slab_Å": {"O–Mo": "1.92 to 2.20"}, "to_the_nearest_other_copy_Å": "2.78 to 2.92", "mean_bader_charge_e": -0.57, "work_function_eV": 3.36, "largest_move_of_a_slab_atom_Å": 0.42, "the_last_copy_is_bonded": "O to 2 Mo", "the_last_copy's_wavenumbers_cm-1": "132 147 198 244 312 358 1040 1104 1137 1396 1411 1423 2741 2920 2964", "structure_Å": "C 6.43 7.05 2.67; O 6.00 6.08 1.75; C 7.14 3.36 2.65; O 7.33 3.56 1.27; C 1.35 10.33 2.35; O 1.30 9.30 1.39; C 10.07 1.67 2.55; O 9.28 1.41 1.40; C 2.99 7.24 2.64; O 3.48 7.37 1.32; C 1.03 0.20 2.72; O 0.10 -0.15 1.73; C 10.12 5.77 2.58; O 10.34 6.40 1.34; C 1.30 4.19 2.37; O 0.30 4.25 1.39"}}, {"copies": 9, "per_nm²": 8.3, "each_further_copy_eV": {"rev-vdW-DF2": 0.3, "r²SCAN+rVV10": 0.28, "optB88-vdW": 0.12, "RPBE": 1.34, "range": "1.22 eV, 239% of their mean size (0.18 eV without RPBE)", "signs": "agree"}, "mean_of_all_copies_eV": {"rev-vdW-DF2": -0.01, "r²SCAN+rVV10": -0.04, "optB88-vdW": -0.14, "RPBE": 0.93}, "in_rev-vdW-DF2": {"copies_by_their_bonds": {"O to 2 Mo": 6, "O to 1 Mo": 3}, "bonds_to_the_slab_Å": {"O–Mo": "1.92 to 2.16"}, "to_the_nearest_other_copy_Å": "2.86 to 2.91", "mean_bader_charge_e": -0.56, "work_function_eV": 3.31, "largest_move_of_a_slab_atom_Å": 0.42, "the_last_copy_is_bonded": "O to 2 Mo", "the_last_copy's_wavenumbers_cm-1": "153 190 230 298 324 350 1035 1113 1135 1395 1426 1448 2891 2958 3002", "structure_Å": "C 6.48 6.92 2.70; O 6.03 6.03 1.73; C 7.28 3.59 2.73; O 7.36 3.43 1.33; C 1.01 9.16 2.65; O 1.33 9.48 1.31; C 9.22 1.21 2.66; O 9.53 1.37 1.29; C 3.15 6.91 2.62; O 3.50 7.30 1.31; C 4.01 3.42 2.67; O 3.04 3.01 1.74; C 0.60 0.78 2.74; O 0.00 0.01 1.73; C 10.08 6.29 2.66; O 10.35 6.51 1.29; C 0.43 4.18 2.70; O 0.50 4.36 1.30"}}, {"copies": 10, "per_nm²": 9.3, "each_further_copy_eV": {"rev-vdW-DF2": 0.81, "r²SCAN+rVV10": 0.84, "optB88-vdW": 0.66, "RPBE": 1.85, "range": "1.19 eV, 114% of their mean size (0.18 eV without RPBE)", "signs": "agree"}, "mean_of_all_copies_eV": {"rev-vdW-DF2": 0.07, "r²SCAN+rVV10": 0.05, "optB88-vdW": -0.06, "RPBE": 1.02}, "in_rev-vdW-DF2": {"copies_by_their_bonds": {"O to 1 Mo": 8, "O to 2 Mo": 2}, "bonds_to_the_slab_Å": {"O–Mo": "1.89 to 2.25"}, "to_the_nearest_other_copy_Å": "2.99 to 3.01", "mean_bader_charge_e": -0.51, "work_function_eV": 3.48, "largest_move_of_a_slab_atom_Å": 0.31, "the_last_copy_is_bonded": "O to 2 Mo", "the_last_copy's_wavenumbers_cm-1": "196 220 235 262 304 378 990 1132 1152 1417 1433 1442 2934 2987 3073", "structure_Å": "C 8.98 0.98 2.63; O 9.24 0.04 1.64; C 2.98 0.98 2.63; O 3.24 0.04 1.64; C 8.87 7.99 2.71; O 9.26 8.90 1.73; C 2.87 7.99 2.71; O 3.26 8.90 1.73; C 0.10 2.76 2.85; O -0.45 2.83 1.57; C 6.11 2.76 2.85; O 5.55 2.83 1.57; C 0.07 6.28 3.06; O -0.17 6.06 1.71; C 6.06 6.28 3.06; O 5.84 6.06 1.71; C 3.26 4.52 2.53; O 2.48 4.51 1.33; C 9.26 4.52 2.53; O 8.48 4.51 1.33"}}, {"copies": 12, "per_nm²": 11.1, "each_further_copy_eV": {"rev-vdW-DF2": 1.8, "r²SCAN+rVV10": 1.65, "optB88-vdW": 1.73, "RPBE": 3.5, "range": "1.85 eV, 85% of their mean size (0.15 eV without RPBE)", "signs": "agree"}, "mean_of_all_copies_eV": {"rev-vdW-DF2": 0.36, "r²SCAN+rVV10": 0.31, "optB88-vdW": 0.24, "RPBE": 1.43}, "in_rev-vdW-DF2": {"copies_by_their_bonds": {"O to 1 Mo": 12}, "bonds_to_the_slab_Å": {"O–Mo": "1.87 to 1.94"}, "to_the_nearest_other_copy_Å": "2.64 to 2.74", "mean_bader_charge_e": -0.47, "work_function_eV": 3.59, "largest_move_of_a_slab_atom_Å": 0.27, "the_last_copy's_wavenumbers_cm-1": "223 243 268 325 459 500 1095 1142 1153 1425 1441 1455 2925 2969 3088", "structure_Å": "C 5.37 8.46 2.68; O 6.05 9.03 1.60; C 3.76 5.49 2.64; O 3.11 6.10 1.56; C 9.76 5.49 2.64; O 9.11 6.10 1.56; C 6.51 2.33 2.66; O 5.91 3.01 1.60; C 2.35 8.39 2.80; O 2.89 8.98 1.66; C 3.48 2.56 2.96; O 3.03 3.02 1.72; C -3.65 8.39 2.80; O -3.12 8.98 1.66; C 9.49 2.56 2.96; O 9.03 3.02 1.72; C 0.72 5.38 2.83; O 0.21 5.96 1.67; C -0.63 8.46 2.68; O 0.05 9.03 1.60; C 0.51 2.33 2.66; O -0.09 3.01 1.60; C 6.73 5.38 2.83; O 6.22 5.96 1.67"}}, {"copies": 13, "per_nm²": 12.0, "mean_of_all_copies_eV": {"rev-vdW-DF2": 0.75, "r²SCAN+rVV10": 0.69, "optB88-vdW": 0.61, "RPBE": 1.84}, "in_rev-vdW-DF2": {"copies_by_their_bonds": {"O to 1 Mo": 7, "O to 2 Mo": 5, "C to 1 Mo; H to 1 Mo; O to 2 Mo": 1}, "bonds_to_the_slab_Å": {"C–Mo": "2.49", "H–Mo": "2.08", "O–Mo": "1.88 to 2.16"}, "to_the_nearest_other_copy_Å": "2.57 to 2.76", "mean_bader_charge_e": -0.54, "work_function_eV": 3.21, "largest_move_of_a_slab_atom_Å": 1.48, "the_last_copy_is_bonded": "O to 1 Mo", "the_last_copy's_wavenumbers_cm-1": "191 239 275 329 369 408 1079 1097 1116 1396 1440 1447 2899 2917 3069", "structure_Å": "C -1.65 5.51 2.59; O -1.75 6.22 1.36; C 8.81 8.88 3.10; O 8.99 9.01 1.72; C 7.66 6.42 2.30; O 7.59 5.50 1.22; C 5.48 0.03 3.11; O 5.23 0.32 1.74; C 2.10 5.52 3.52; O 2.56 5.31 2.21; C 2.58 0.48 4.12; O 2.63 0.33 2.73; C 3.85 2.94 2.98; O 3.48 2.59 1.67; C 4.96 6.32 3.05; O 4.95 6.26 1.63; C 0.66 7.05 1.70; O 0.15 7.78 0.60; C 9.77 2.45 2.89; O 9.22 2.86 1.68; C 8.12 0.17 2.28; O 9.28 0.05 1.52; C 0.81 2.85 2.55; O -0.03 3.26 1.52; C 6.81 3.33 2.93; O 6.19 3.04 1.72"}}, {"copies": 14, "per_nm²": 13.0, "mean_of_all_copies_eV": {"rev-vdW-DF2": 1.09, "r²SCAN+rVV10": 1.04, "optB88-vdW": 0.95, "RPBE": 2.22}, "in_rev-vdW-DF2": {"copies_by_their_bonds": {"O to 2 Mo": 10, "O to 1 Mo": 4}, "bonds_to_the_slab_Å": {"O–Mo": "1.96 to 2.32"}, "to_the_nearest_other_copy_Å": "2.51 to 2.75", "mean_bader_charge_e": -0.56, "work_function_eV": 3.14, "largest_move_of_a_slab_atom_Å": 1.58, "the_last_copy_is_bonded": "O to 1 Mo", "the_last_copy's_wavenumbers_cm-1": "215 258 275 353 386 502 1035 1091 1120 1411 1456 1472 2909 3055 3080", "structure_Å": "C 11.59 -0.08 3.31; O 11.29 -0.43 1.98; C 6.31 4.52 2.82; O 5.83 4.79 1.52; C -0.95 7.04 2.39; O -0.02 7.25 1.37; C 9.94 3.06 2.66; O 10.18 2.35 1.45; C 5.33 7.18 2.61; O 5.27 7.63 1.27; C 0.58 4.41 2.69; O 0.00 4.61 1.42; C 7.03 2.10 2.03; O 7.58 2.98 1.07; C 0.96 1.72 1.84; O 1.52 2.63 0.93; C 8.95 0.70 4.29; O 9.01 0.61 2.91; C 2.97 0.48 4.09; O 3.03 0.37 2.71; C 3.75 2.96 2.58; O 4.16 2.26 1.39; C 2.57 6.31 2.80; O 2.88 5.75 1.56; C 5.69 0.16 3.17; O 5.51 -0.14 1.80; C 8.67 5.95 3.10; O 8.76 5.69 1.73"}}], "denser_layers": "The search stopped once further copies bound over 3.5 eV more weakly than a lone one on PET-MAD. Beyond 12 in the cell further copies bind over 3.5 eV more weakly than a lone one in rev-vdW-DF2, so those rows are forced packings. A real layer may saturate well before that, or take up more by rebuilding the face further.", "whether_the_methods_agree_on_further_copies": {"margin_eV": 0.05, "on_each_member's_sign": {"agree": 3, "disagree": 5}, "on_each_pair's_order": {"agree": 19, "disagree": 3, "too_close_to_tell": 6}}, "doubts": ["Some of these results are doubtful; see the notes after them."], "notes_on_the_results": {"doubts": ["With 13, 14 in the cell, atoms of the slab move by up to 1.6 Å, which the listed structures don't show. So those energies include a lifting of atoms or a rebuilding of the face, which wasn't searched for itself. They can lie several eV a cell above the lowest, so no further copy's energy is listed between such a row and the next."]}, "run_times": ["a search for a fragment's layers with the learned potential PET-MAD (178 atoms): 8,773 s on 16 vCPUs (Intel Xeon).", "anneals by molecular dynamics, and relaxations with a learned potential, and not DFT, 10 runs (113 to 178 atoms): 37 to 77 s each on one shared H100.", "relaxations with a learned potential, and not DFT, 10 runs (113 to 178 atoms): 1 to 2 s each on one shared H100.", "rev-vdW-DF2 relaxation of a slab in our DFT code, 43 runs (108 to 178 atoms): 56 to 755 s each on 16 vCPUs (AMD EPYC, Intel Xeon).", "rev-vdW-DF2 single point on a slab in our DFT code, with a search for lower electronic states, 12 runs (108 to 178 atoms): 31 to 2,226 s each on 16 vCPUs (AMD EPYC, Intel Xeon).", "r²SCAN+rVV10 single point on a slab in our DFT code, with a search for lower electronic states, 11 runs (108 to 178 atoms): 208 to 824 s each on 16 vCPUs (AMD EPYC, Intel Xeon).", "optB88-vdW single point on a slab in our DFT code, with a search for lower electronic states, 11 runs (108 to 178 atoms): 82 to 284 s each on 16 vCPUs (AMD EPYC, Intel Xeon).", "RPBE single point on a slab in our DFT code, with a search for lower electronic states, 11 runs (108 to 178 atoms): 59 to 154 s each on 16 vCPUs (AMD EPYC, Intel Xeon).", "rev-vdW-DF2 force constants of an adsorbate by finite differences in our DFT code, 10 runs (113 to 178 atoms): 530 to 1,644 s each on 16 vCPUs (AMD EPYC, Intel Xeon)."]}